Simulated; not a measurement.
{"series": "Ni(CH2CCH2)* → Ni* + CH2CCH2*, on the clean faces of conductors", "what_changes": "the face", "about": "These values are gathered from the members' own records, and the series may have further members that aren't given here. A pair of members is compared in the methods that have both. The methods disagree on it if two put it in opposite orders, each by more than any stated margin, and it's otherwise too close to tell if one is within that margin. Signs are counted likewise. A percentage is null where the mean size is within the margin. Agreement between methods doesn't show that they're right.", "quantities": [{"quantity": "the reaction's energy, in eV", "methods_and_checks": ["Plane-wave PAW DFT. rev-vdW-DF2 made the structures and vibrations, from starts that learned potentials proposed, and r²SCAN+rVV10, optB88-vdW and RPBE are single points on those structures. optB88-vdW is close kin to rev-vdW-DF2, so their agreement shows little, and RPBE has no dispersion, so it binds large fragments too weakly. A star marks what is adsorbed. Each fragment is alone in its cell on a clean face, where a film that grows is crowded and rough. Energies are electronic, with no zero-point energy unless they say so. Against 9 binding energies of H, O and small molecules on Ru, Rh and Ir, derived from measurements, the mean absolute error was 0.33 eV (29% of the mean size) in rev-vdW-DF2, 0.49 (43%) in r²SCAN+rVV10, 0.33 (29%) in optB88-vdW and 0.29 (25%) in RPBE. In rev-vdW-DF2, all of them were too strong. RPBE's error is mostly that of NH₃ and two alkanes, which it binds too weakly or not at all. In rev-vdW-DF2, 7 differences between them of over 0.2 eV (0.61 on average) were 25% off, and 100% had the right sign. So rev-vdW-DF2 missed our pass mark (0.2 eV and 25%, with differences under 50% off and 85% right in sign). Trends between faces are barely tested. No measured case had a halogen, a precursor or a large ligand, or was on Mo or a compound. In all 26 whole reactions that were checked against tabulated enthalpies (of metal halides, carbonyls and RuO₄), all four methods put the way from the gaseous precursor to the film too far uphill, by a mean 1.6 to 1.9 eV a molecule (47% to 57% of the mean size). Their spread doesn't show this error, and how it's shared among the steps is unknown."], "members": [{"member": "NiSi₂(111)", "rev-vdW-DF2": -0.34, "r²SCAN+rVV10": -0.42, "optB88-vdW": -0.3, "RPBE": -0.29}, {"member": "δ-Ni₂Si(100)", "rev-vdW-DF2": 0.11, "r²SCAN+rVV10": 0.27, "optB88-vdW": 0.02, "RPBE": 0.02}], "agreement": {"margin": 0.05, "all methods but RPBE": {"on_each_member's_sign": {"agree": 1, "disagree": 0, "too_close_to_tell": 1}, "on_each_pair's_order": {"agree": 1, "disagree": 0}}, "all methods": {"on_each_member's_sign": {"agree": 1, "disagree": 0, "too_close_to_tell": 1}, "on_each_pair's_order": {"agree": 1, "disagree": 0}}, "r²SCAN+rVV10 against rev-vdW-DF2": {"on_each_member's_sign": {"agree": 2, "disagree": 0}, "on_each_pair's_order": {"agree": 1, "disagree": 0}, "mean_difference": 0.04, "mean_absolute_difference_as_percent_of_the_mean_size": 53.3, "mean_absolute_difference_in_changes_between_members_as_percent_of_their_mean_size": 53.3}, "optB88-vdW against rev-vdW-DF2": {"on_each_member's_sign": {"agree": 1, "disagree": 0, "too_close_to_tell": 1}, "on_each_pair's_order": {"agree": 1, "disagree": 0}, "mean_difference": -0.025, "mean_absolute_difference_as_percent_of_the_mean_size": 28.9, "mean_absolute_difference_in_changes_between_members_as_percent_of_their_mean_size": 28.9}, "RPBE against rev-vdW-DF2": {"on_each_member's_sign": {"agree": 1, "disagree": 0, "too_close_to_tell": 1}, "on_each_pair's_order": {"agree": 1, "disagree": 0}, "mean_difference": -0.02, "mean_absolute_difference_as_percent_of_the_mean_size": 31.1, "mean_absolute_difference_in_changes_between_members_as_percent_of_their_mean_size": 31.1}}}, {"quantity": "the barrier, as the rise from the reactants to the highest of them, the top and the products, in eV", "methods_and_checks": ["Plane-wave PAW DFT. rev-vdW-DF2 made the structures and vibrations, from starts that learned potentials proposed, and r²SCAN+rVV10, optB88-vdW and RPBE are single points on those structures. optB88-vdW is close kin to rev-vdW-DF2, so their agreement shows little, and RPBE has no dispersion, so it binds large fragments too weakly. A star marks what is adsorbed. Each fragment is alone in its cell on a clean face, where a film that grows is crowded and rough. Energies are electronic, with no zero-point energy unless they say so. Against 15 barriers of small molecules on Ru, Rh, Ir and NiAl, derived from measurements (three are those of functionals that match molecular beams, one of them RPBE), the mean absolute error was 0.41 eV (46% of the mean size) in rev-vdW-DF2, 0.50 (55%) in r²SCAN+rVV10, 0.35 (39%) in optB88-vdW and 0.16 (18%) in RPBE. On average rev-vdW-DF2 put the 7 from the gas 0.56 eV (77%) too low, the 5 splittings on the surface 0.29 eV (31%) too low and the 3 recombinations 0.28 eV (22%) too high. In rev-vdW-DF2, 29 differences between them of over 0.2 eV (0.87 on average) were 58% off, and 86% had the right sign. So rev-vdW-DF2 missed our pass mark (0.2 eV and 25%, with differences under 50% off and 85% right in sign). RPBE met it. Trends between faces are barely tested. No measured case had a halogen, a precursor or a large ligand, or was on Mo or a silicide. In all 26 whole reactions that were checked against tabulated enthalpies (of metal halides, carbonyls and RuO₄), all four methods put the way from the gaseous precursor to the film too far uphill, by a mean 1.6 to 1.9 eV a molecule (47% to 57% of the mean size). Their spread doesn't show this error, and how it's shared among the steps is unknown."], "members": [{"member": "NiSi₂(111)", "note": "On a rigid slab the saddle has no imaginary mode, so its lowest one is left out of the rates.", "rev-vdW-DF2": 0.27, "r²SCAN+rVV10": 0.31, "optB88-vdW": 0.21, "RPBE": 0.14}, {"member": "δ-Ni₂Si(100)", "rev-vdW-DF2": 0.4, "r²SCAN+rVV10": 0.52, "optB88-vdW": 0.36, "RPBE": 0.39}], "agreement": {"margin": 0.05, "all methods but RPBE": {"on_each_member's_sign": {"agree": 2, "disagree": 0}, "on_each_pair's_order": {"agree": 1, "disagree": 0}}, "all methods": {"on_each_member's_sign": {"agree": 2, "disagree": 0}, "on_each_pair's_order": {"agree": 1, "disagree": 0}}, "r²SCAN+rVV10 against rev-vdW-DF2": {"on_each_member's_sign": {"agree": 2, "disagree": 0}, "on_each_pair's_order": {"agree": 1, "disagree": 0}, "mean_difference": 0.08, "mean_absolute_difference_as_percent_of_the_mean_size": 23.9, "mean_absolute_difference_in_changes_between_members_as_percent_of_their_mean_size": 61.5}, "optB88-vdW against rev-vdW-DF2": {"on_each_member's_sign": {"agree": 2, "disagree": 0}, "on_each_pair's_order": {"agree": 1, "disagree": 0}, "mean_difference": -0.05, "mean_absolute_difference_as_percent_of_the_mean_size": 14.9, "mean_absolute_difference_in_changes_between_members_as_percent_of_their_mean_size": 15.4}, "RPBE against rev-vdW-DF2": {"on_each_member's_sign": {"agree": 2, "disagree": 0}, "on_each_pair's_order": {"agree": 1, "disagree": 0}, "mean_difference": -0.07, "mean_absolute_difference_as_percent_of_the_mean_size": 20.9, "mean_absolute_difference_in_changes_between_members_as_percent_of_their_mean_size": 92.3}}}]}